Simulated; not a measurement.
{"formula": "Sc4NiPd2Ag", "space_group": "R-3m", "property": "relaxed structure and formation energy", "method": {"name": "r²SCAN", "program": "dft", "known_error": "On alloys and other crystals with few anions or none in our tests, it missed measured formation enthalpies by 0.05 eV per atom and volumes by 1.5% on average. Its competing phases and elements may have used any of our builds. Put on one zero, their energies agreed within 0.13 meV per atom in nine of ten, but about one magnetic run in fifty ended in another state."}, "notes": ["A learned potential took the relaxation's first steps, and DFT finished it. No distortion of lower symmetry was looked for, except any that an order of spins or orbitals brings, so the crystal may be unstable against one.", "The hull is built from a list of measured and predicted phases of these elements, in the same method. Most of those were relaxed by a learned potential and then loosely by DFT, which in a few left the potential's cell as it was.", "In our tests the cohesive energies of 22 transition metals missed by 0.4 eV per atom on average, and a compound carries its elements' errors in proportion.", "The states at the Fermi level are averaged over about 0.1 eV.", "A label such as Sc1 counts that element's sites, in the structure's order.", "Our list of phases has no other structure of this formula, so none was compared."], "structure": {"cell": {"a": 4.656, "c": 22.798}, "sites": [["Sc", "6c", 0, 0, 0.1194], ["Sc", "6c", 0, 0, 0.3704], ["Ni", "3a", 0, 0, 0], ["Pd", "6c", 0, 0, 0.2493], ["Ag", "3b", 0, 0, 0.5]], "relaxed_in": "r²SCAN", "before_relaxation": {"source": "a calculated one from the Alexandria database", "space_group": "R-3m", "cell": {"a": 4.69, "c": 22.944}, "sites": [["Sc", "6c", 0, 0, 0.1193], ["Sc", "6c", 0, 0, 0.3703], ["Ni", "3a", 0, 0, 0], ["Pd", "6c", 0, 0, 0.249], ["Ag", "3b", 0, 0, 0.5]]}}, "values": {"formation_energy_eV_per_atom": -0.623, "energy_above_hull_meV_per_atom": 15, "cohesive_energy_eV_per_atom": 4.6, "band_gap_eV": 0.0, "states_at_fermi_level_per_eV_per_atom": 0.66, "unenhanced_sommerfeld_coefficient_mJ_per_K2_per_mol_of_atoms": 1.55, "density_g_per_cm3": 6.51, "volume_Å3_per_atom": 17.83, "magnetic_order": "none", "dimensions_of_bonding": 3, "is_polar": false, "nearest_neighbours_Å": {"Sc–Ni": 2.72, "Sc–Pd": 2.76, "Sc–Ag": 2.9}, "neighbours": {"Sc1": "1 Ni at 2.72 Å, 4 Pd (3 at 2.81 and 1 at 2.96 Å), 3 Ag at 2.90 Å and 6 Sc (3 at 3.28 and 3 at 3.45 Å)", "Sc2": "4 Pd (1 at 2.76 and 3 at 2.89 Å), 3 Ni at 2.82 Å, 1 Ag at 2.95 Å and 6 Sc (3 at 3.18 and 3 at 3.28 Å)", "Ni": "8 Sc (2 at 2.72 and 6 at 2.82 Å) [cube]", "Pd": "8 Sc at 2.76 to 2.96 Å and 3 Ag at 3.28 Å", "Ag": "8 Sc (6 at 2.90 and 2 at 2.95 Å) and 6 Pd at 3.28 Å"}, "shortest_distances_of_other_pairs_Å": {"Ni–Pd": 3.3}, "lowest_mixture_of_other_formulas": [{"formula": "Sc3Pd2Ag", "space_group": "P4/mmm", "share_of_atoms": 0.75, "formation_energy_eV_per_atom": -0.695, "structure_is_by_analogy": true}, {"formula": "ScNi", "space_group": "Pm-3m", "share_of_atoms": 0.25, "formation_energy_eV_per_atom": -0.466, "structure_is_from": "the Materials Project"}], "energy_above_that_mixture_meV_per_atom": 15}, "notes_on_the_results": {"notes": ["The formation energy is relative to hcp Sc (ferromagnetic in r²SCAN, unlike the real metal; the moments lower that metal by about 40 meV per Sc atom), ferromagnetic fcc Ni, fcc Pd (ferromagnetic in r²SCAN, unlike the real metal; the moments lower that metal by about 10 meV per Pd atom) and fcc Ag.", "No lower state came from starting with parallel or opposed spins. The first, coarse run had moments, which died in the relaxation."]}, "run_times": {"relaxation_and_ground_state": ["The learned potential PET-OMat, first guess at the structure, which DFT may not use (8 atoms): 9 s on 4 vCPUs (AMD EPYC).", "r²SCAN single point, 7 runs: from 5 s (8 atoms, 256 k-points, light settings) to 30 s (16 atoms, 128 k-points, spin-polarised, light settings) on 4 vCPUs (AMD EPYC), summing to 1.8 min.", "r²SCAN single point, 2 runs (16 atoms, 128 k-points, spin-polarised, light settings): 18 to 22 s each on 16 vCPUs (AMD EPYC).", "r²SCAN relaxation, 2 runs (8 atoms, 256 k-points, spin-polarised, 4 steps): 13 s each on 16 vCPUs (AMD EPYC).", "r²SCAN single point with band energies (8 atoms, 338 k-points, bands at 154 k-points): 22 s on 4 vCPUs (AMD EPYC).", "Together these used 27 vCPU-minutes."]}}